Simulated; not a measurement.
{"formula": "Li4InBr5", "space_group": "P3m1", "property": "band gap", "method": {"name": "HSE06, without phonons or spin–orbit coupling, but for the values that name the coupling", "program": "dft", "known_error": "In our tests on 31 oxides and halides of Zn, Cd, Ga, In, Ge, Sn or Sb, HSE06's gap was nearly always narrower than the measured one, by 0.55 eV on average."}, "structure": {"cell": {"a": 4.132, "c": 37.048}, "sites": [["Li", "1a", 0, 0, 0], ["Li", "1a", 0, 0, 0.1777], ["Li", "1a", 0, 0, 0.3556], ["Li", "1a", 0, 0, 0.5331], ["Li", "1a", 0, 0, 0.7665], ["Li", "1b", "1/3", "2/3", 0.0887], ["Li", "1b", "1/3", "2/3", 0.2666], ["Li", "1b", "1/3", "2/3", 0.4446], ["In", "1b", "1/3", "2/3", 0.6535], ["In", "1b", "1/3", "2/3", 0.8867], ["Br", "1a", 0, 0, 0.0685], ["Br", "1a", 0, 0, 0.2464], ["Br", "1a", 0, 0, 0.4244], ["Br", "1a", 0, 0, 0.6025], ["Br", "1a", 0, 0, 0.8357], ["Br", "1b", "1/3", "2/3", 0.1574], ["Br", "1b", "1/3", "2/3", 0.3354], ["Br", "1b", "1/3", "2/3", 0.5133], ["Br", "1b", "1/3", "2/3", 0.7451], ["Br", "1b", "1/3", "2/3", 0.9783]], "relaxed_in": "r²SCAN+rVV10", "starting_structure": "a calculated one from the Alexandria database"}, "values": {"band_gap_eV": 2.15, "gap_type": "indirect", "valence_top_at": "H", "conduction_bottom_at": "M", "least_direct_gap_eV": 2.41, "least_direct_gap_at": "M", "band_gap_with_spin_orbit_eV": 2.08}, "ground_state": {"method": "r²SCAN+rVV10", "program": "dft", "energy_above_hull_meV_per_atom": 57, "band_gap_eV": 1.63, "magnetic_order": "none"}, "notes_on_the_results": {"notes": ["The gap with spin–orbit coupling is HSE06's, less the 0.07 eV that the coupling takes from the gap in r²SCAN on this structure."]}, "run_times": {"this_property": ["HSE06 single point with band energies (20 atoms, 36 k-points, bands at 3 k-points): 82 s on 16 vCPUs (Intel Xeon).", "r²SCAN single point, 2 runs (20 atoms): 18 s (36 k-points) and 25 s (81 k-points) on 4 vCPUs (Intel Xeon).", "r²SCAN single point with band energies, 2 runs (20 atoms, 36 k-points): 13 s (bands at 28 k-points) and 15 s (bands at 16 k-points) on 16 vCPUs (Intel Xeon).", "r²SCAN+SOC single point with band energies (20 atoms, 36 k-points, with a search for the band edges over many further k-points): 30 s on 16 vCPUs (AMD EPYC).", "Together these used 40 vCPU-minutes.", "Of these, the runs added for a study of the band edges with spin–orbit coupling (methods run: r²SCAN, r²SCAN+SOC) used 18 vCPU-minutes.", "A calculation may also rest on runs that weren't added for it."]}}